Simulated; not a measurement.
{"formula": "Cu2Au5Zn", "space_group": "I4/mmm", "property": "relaxed structure and formation energy", "method": {"name": "r²SCAN", "program": "our DFT code", "known_error": "On alloys and other crystals with few anions or none in our tests, it missed measured formation enthalpies by 0.05 eV per atom and volumes by 1.5% on average. Its competing phases and elements may have used any of our builds. Put on one zero, their energies agreed within 0.13 meV per atom in nine of ten, but about one magnetic run in fifty ended in another state."}, "notes": ["A learned potential took the relaxation's first steps, and DFT finished it. No distortion of lower symmetry was looked for, except any that an order of spins or orbitals brings, so the crystal may be unstable against one.", "The values with spin–orbit coupling rest on a further run, with no atom moved. All the others leave it out. In our tests on six compounds, our DFT code and VASP differed by 0.01 eV per atom on average in the coupling's effect on the formation energy.", "The hull is built from a list of measured and predicted phases of these elements, in the same method. Most of those were relaxed by a learned potential and then loosely by DFT, which in a few left the potential's cell as it was.", "In our tests the cohesive energies of 22 transition metals missed by 0.4 eV per atom on average, and a compound carries its elements' errors in proportion.", "The states at the Fermi level are averaged over about 0.1 eV.", "A label such as Au1 counts that element's sites, in the structure's order.", "The formation energy is relative to fcc Cu, fcc Au and hcp Zn.", "Our list of phases has no other structure of this formula, so none was compared."], "values": {"formation_energy_eV_per_atom": -0.066, "energy_above_hull_meV_per_atom": 37, "cohesive_energy_eV_per_atom": 3.36, "band_gap_eV": 0.0, "states_at_fermi_level_per_eV_per_atom": 0.29, "unenhanced_sommerfeld_coefficient_mJ_per_K2_per_mol_of_atoms": 0.68, "density_g_per_cm3": 15.56, "volume_Å3_per_atom": 15.71, "magnetic_order": "none", "formation_energy_with_spin_orbit_eV_per_atom": -0.076, "band_gap_with_spin_orbit_eV": 0.0, "states_at_fermi_level_with_spin_orbit_per_eV_per_atom": 0.3, "dimensions_of_bonding": 3, "is_polar": false, "nearest_neighbours_Å": {"Au–Au": 2.79, "Au–Zn": 2.79, "Cu–Au": 2.79}, "neighbours": {"Cu": "10 Au (8 at 2.79 and 2 at 2.85 Å) and 2 Zn at 2.85 Å [cuboctahedron]", "Au1": "8 Au at 2.79 Å and 4 Cu at 2.85 Å [cuboctahedron]", "Au2": "4 Cu at 2.79 Å, 6 Au (2 at 2.79 and 4 at 2.85 Å) and 2 Zn at 2.79 Å [cuboctahedron]", "Zn": "8 Au at 2.79 Å and 4 Cu at 2.85 Å [cuboctahedron]"}, "shortest_distances_of_other_pairs_Å": {"Cu–Cu": 3.87}, "lowest_mixture_of_other_formulas": [{"formula": "CuAu", "space_group": "P4/mmm", "share_of_atoms": 0.5, "formation_energy_eV_per_atom": -0.055, "structure_is_from": "the Materials Project"}, {"formula": "Au3Zn", "space_group": "Cmce", "share_of_atoms": 0.5, "formation_energy_eV_per_atom": -0.149, "structure_is_from": "the Materials Project"}], "energy_above_that_mixture_meV_per_atom": 37}, "structure": {"cell": {"a": 5.7, "c": 7.733}, "sites": [["Cu", "4c", 0, 0.5, 0], ["Au", "2a", 0, 0, 0], ["Au", "8f", 0.25, 0.25, 0.25], ["Zn", "2b", 0, 0, 0.5]], "relaxed_in": "r²SCAN", "before_relaxation": {"source": "a calculated one from the Alexandria database", "space_group": "I4/mmm", "cell": {"a": 5.733, "c": 7.937}, "sites": [["Cu", "4c", 0, 0.5, 0], ["Au", "2a", 0, 0, 0], ["Au", "8f", 0.25, 0.25, 0.25], ["Zn", "2b", 0, 0, 0.5]]}}, "notes_on_the_results": {"notes": ["No lower state came from starting with parallel spins."]}, "run_times": {"relaxation_and_ground_state": ["The learned potential PET-MAD, first guess at the structure, which DFT may not use (8 atoms): 16 s on 4 vCPUs (AMD EPYC).", "Our DFT code, r²SCAN single point, 5 runs (8 atoms): from 9 s (75 k-points, spin-polarised) to 15 s (9×9×9 k-mesh) on 4 vCPUs (AMD EPYC), summing to 57 s.", "Our DFT code, r²SCAN relaxation (8 atoms, 7×7×7 k-mesh, 5 steps): 17 s on 4 vCPUs (AMD EPYC).", "Our DFT code, r²SCAN single point with band energies (8 atoms, 7×7×7 k-mesh, bands at 150 k-points): 23 s on 4 vCPUs (AMD EPYC).", "Our DFT code, r²SCAN single point with density of states (8 atoms, 6×6×6 k-mesh, 12×12×12 k-mesh for the density of states): 18 s on 4 vCPUs (AMD EPYC).", "Our DFT code, r²SCAN+SOC single point with density of states (8 atoms, 6×6×6 k-mesh, 12×12×12 k-mesh for the density of states): 21 s on 16 vCPUs (AMD EPYC).", "Together these used 14 vCPU-minutes."]}}